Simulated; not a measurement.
{"film": "amorphous In–Ga oxide (In:Ga = 1:2)", "defect": "one added H", "method": "Plane-wave PAW DFT in VASP 6.6.1, with the potentials In_d, Ga_d_GW, Zn, O and H, at 450 eV, in a periodic amorphous cell of about 72 metal atoms, made self-consistent at the one k-point (¼, ¼, ¼). Each run begins with a rough one in PBEsol, which in a charged cell gives a BRMIX warning, as it starts from neutral atoms. Every run is a single point at a structure that r²SCAN relaxed in our DFT code, in a cell that a learned potential had quenched. A defect's structure is a minimum from a search about one site. It needn't be the lowest there, nor its charge the stable one. The cell has one defect for about 100 O, and a uniform background cancels any charge. Its O are matched to the perfect film's by the least movement, which also names any vacant site, and a distance from the defect is from the nearest of that site and its H. r²SCAN and LAK are meta-GGAs, and HSE06 is a screened hybrid. A quadrupole coupling, as NMR sees it, is C_Q = eQV_zz/h, where V_zz is the largest principal value in size of the electric field gradient at the nucleus, with the atoms at rest and no spin. η is that tensor's asymmetry, from 0 to 1, and near 1 the sign of C_Q means little. Q is 2.85783 for ²H, −25.58 for ¹⁷O, 772 for ¹¹⁵In, 107 for ⁷¹Ga and 122 for ⁶⁷Zn, in mb (Pyykkö, Mol. Phys. 116, 1328, 2018), the last good to 8%. The cores are frozen, so their polarisation is left out. The atoms described are any H, any hydroxyl's O, the nearest metal to any H on metal and, where electrons are trapped, the nearby metal or pair of metals whose spheres gain most s electrons in r²SCAN. Beside an H, those must also match the metals that hold the electrons in our DFT code. If that leaves no O or no metal, the most changed one is added, which is that within 4 Å whose 1s level the defect moves most, up or down. In, Ga and Zn count as bonded to O within 2.65, 2.35 and 2.5 Å, and to H within 2.45, 2.2 and 2.25, and H to O within 1.3.", "film's_making": "The film is modelled by 8 cubic, periodic and stoichiometric cells of 180 atoms, with no surface and no hydrogen of their own. A learned potential cooled each from a melt, at 10 K/ps from 1,900 to 700 K, at no pressure. r²SCAN relaxed the cells to zero pressure, though a cube keeps a shear stress of about 1 GPa, and aged them: it put a vacancy (neutral, and +2) or a proton at each O, or a hydride beside each metal atom, relaxed, undid that and relaxed again, and kept any form that was over 0.04 eV lower with no O–O or metal–metal bond. A wider search can still find lower ones. A sputtered or ALD film isn't made so, and its structure may differ.", "known_errors": "Against PySCF's r²SCAN with all electrons in 11 small molecules, the gradients at In, Ga and Zn were on average 10 to 12% too small with the usual potentials, and 2 to 4% with semicore ones, which free the next s and p shells. With either they were about 4% too small at O, and 3% too large at H. In four cells of amorphous InGaZnO₄, semicore potentials raised In's by 10%, Ga's by 9% and Zn's by 4%. No value here is corrected for that. In five defects' cells with the usual potentials, a cutoff of 600 eV or four k-points moved an element's in r²SCAN by under 1% on average. No larger cell was tried, and no second code has repeated a film.", "lab_check": "Against seven measured couplings of Zn, Ga and O in crystalline oxides and hydroxides, r²SCAN's median miss was 20%, which misses our bar of 15%, LAK's 20% and HSE06's 18%. r²SCAN's were 20 to 26% too small at three Ga, 43% at the one Zn, and up to 17% too large at three O. With semicore potentials, which we tried afterwards, its median miss was 18%. We found none at In or H, or in a film.", "series": "Quadrupole couplings: added H atoms in amorphous In–Ga oxide (In:Ga = 1:2)", "cell": {"name": "cell 5, site 80", "atoms_with_no_defect": "In24 Ga48 O108", "side_Å": 13.04, "film's_density_g/cm³": 5.82}, "charge": "−1", "hydrogen_is": "a hydroxyl", "atoms_within_4_Å_of_the_defect_or_described_below,_by_their_numbers_in_this_cell,_xyz_in_Å": "H 180: 0.00 0.00 0.00; O 137: -0.94 0.33 -0.10; O 80: 1.41 -0.66 -0.09; In 9: 0.23 -2.35 -0.73; In 17: -0.49 1.88 1.55; In 16: -1.21 0.33 -2.22; O 91: -1.53 -2.32 0.47; Ga 37: -2.53 -0.82 1.19; O 82: 0.77 0.82 -2.77; Ga 41: 2.67 -0.75 1.28; In 20: 2.53 0.15 -1.72; O 160: -0.88 -1.80 -2.55; O 153: 2.12 0.29 2.66; O 136: -1.34 -1.36 2.83; O 94: -2.64 0.95 2.00; O 177: -1.38 3.28 0.30; O 84: 1.49 3.08 1.23; O 168: 1.72 -2.41 -2.20; In 5: 0.14 0.02 3.71; O 176: -3.76 -0.07 -0.09; O 123: 0.92 -3.71 0.67; O 77: -2.18 2.14 -2.50; O 157: 3.28 2.00 -0.92", "about_this_form": ["Its H is bonded as at charge +1, and metals nearby trap the two further electrons. Except in Ga-rich films with no In, such forms nearly always lie over their site's form at +1 in HSE06, even with the Fermi level at the conduction edge.", "The film doesn't go back once this defect is undone, so its changes include a lasting rearrangement."], "nuclei": [{"nucleus": "²H of atom 180", "is": "a hydroxyl's H", "neighbours_(and_how_many_O_each_metal_has)": "nearest O at 0.998 and 1.56 Å; its O has In at 2.14 Å (5 O), In at 2.30 Å (5 O), Ga at 2.34 Å (6 O)", "C_Q_MHz": {"r²SCAN": 0.186, "LAK": 0.183, "HSE06": 0.187}, "η": {"r²SCAN": 0.11, "LAK": 0.12, "HSE06": 0.11}}, {"nucleus": "¹⁷O of atom 137", "is": "a hydroxyl's O", "neighbours_(and_how_many_O_each_metal_has)": "In at 2.14 Å (5 O), In at 2.30 Å (5 O), Ga at 2.34 Å (6 O); H at 0.998 Å", "from_the_defect_Å": 1.0, "in_the_perfect_film": "In at 2.12 Å (5 O), In at 2.12 Å (6 O), Ga at 2.13 Å (5 O), In at 2.20 Å (6 O)", "moved_from_there_Å": 0.49, "in_the_perfect_film_in_r²SCAN": {"C_Q_MHz": 2.25, "η": 0.87}, "C_Q_MHz": {"r²SCAN": 4.18, "LAK": 4.14, "HSE06": 4.31}, "η": {"r²SCAN": 0.77, "LAK": 0.93, "HSE06": 0.73}}, {"nucleus": "¹¹⁵In of atom 17", "is": "a metal with a share of the trapped electrons", "neighbours": "O at 2.08, 2.30, 2.33, 2.39 and 2.41 Å; nearest metal In at 2.92 Å", "from_the_defect_Å": 2.48, "in_the_perfect_film": "O at 2.11, 2.12, 2.20, 2.23, 2.32 and 2.47 Å; nearest metal Ga at 3.23 Å", "moved_from_there_Å": 0.84, "s_electrons_gained_in_r²SCAN": 0.2, "in_the_perfect_film_in_r²SCAN": {"C_Q_MHz": 282, "η": 0.27}, "C_Q_MHz": {"r²SCAN": -431, "LAK": -445, "HSE06": -457}, "η": {"r²SCAN": 0.31, "LAK": 0.29, "HSE06": 0.3}}, {"nucleus": "¹¹⁵In of atom 5", "is": "a metal with a share of the trapped electrons", "neighbours": "O at 2.12, 2.18, 2.20 and 2.26 Å; nearest metal In at 2.92 Å", "from_the_defect_Å": 3.71, "in_the_perfect_film": "O at 2.06, 2.06, 2.11, 2.14 and 2.34 Å; nearest metal In at 3.34 Å", "moved_from_there_Å": 0.47, "s_electrons_gained_in_r²SCAN": 0.07, "in_the_perfect_film_in_r²SCAN": {"C_Q_MHz": -159, "η": 0.35}, "C_Q_MHz": {"r²SCAN": -195, "LAK": -202, "HSE06": -209}, "η": {"r²SCAN": 0.78, "LAK": 0.77, "HSE06": 0.77}}], "other_atoms_within_4_Å": {"columns": "the atom (and its neighbours), its distance from the defect in Å, C_Q in MHz in the perfect film in r²SCAN, the same here in r²SCAN, LAK and HSE06, and η here in r²SCAN", "rows": ["O 80 (In2Ga, was In3Ga) 1.56 2.39 3.92 3.69 4.10 0.18", "In 9 (6 O) 2.47 205 176 176 183 0.88", "In 16 (5 O) 2.54 193 186 184 193 0.58", "O 91 (InGa3) 2.82 -1.84 -2.64 -2.49 -2.77 0.56", "Ga 37 (6 O, was 5 O) 2.91 -13.8 -12.4 -12.6 -12.8 0.90", "O 82 (In3) 2.98 5.25 5.02 4.60 5.32 0.13", "Ga 41 (4 O, was 5 O) 3.05 11.1 19.5 19.5 20.3 0.44", "In 20 (5 O) 3.07 -287 -252 -250 -266 0.57", "O 160 (In2Ga2) 3.25 3.17 2.87 2.81 2.90 0.70", "O 153 (InGa2, was In2Ga2) 3.41 2.44 6.04 5.74 6.31 0.35", "O 136 (In2Ga2, was In2Ga) 3.41 3.81 1.71 1.61 1.78 0.71", "O 94 (In3Ga) 3.45 3.45 -2.50 -2.36 -2.63 0.97", "O 177 (InGa2) 3.57 3.57 3.26 3.05 3.42 0.49", "O 84 (InGa2) 3.63 4.06 -3.52 -3.34 -3.65 0.34", "O 168 (InGa2) 3.69 3.38 -3.07 -2.99 -3.14 0.91", "O 176 (In2Ga) 3.77 6.04 4.95 4.52 5.23 0.51", "O 123 (InGa2) 3.88 4.43 3.69 3.46 3.87 0.14", "O 77 (InGa2) 3.95 4.26 4.16 3.82 4.38 0.89", "O 157 (In2Ga) 3.95 5.45 5.71 5.34 5.93 0.47"]}, "run_times": ["r²SCAN ground state, with core levels and field gradients, in VASP, 2 runs (180 to 181 atoms): 662 to 1,304 s each on 16 vCPUs (AMD EPYC, Intel Xeon).", "LAK ground state, with core levels and field gradients, in VASP (181 atoms): 907 s on 16 vCPUs (AMD EPYC).", "HSE06 ground state, with core levels and field gradients, in VASP (181 atoms): 3,976 s on 16 vCPUs (AMD EPYC)."]}